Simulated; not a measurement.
{"formula": "FeCl3", "space_group": "R-3", "property": "band gap and magnetic moments under pressure", "method": {"name": "r²SCAN+U+rVV10 (U = 2.5 eV on Fe), from cells of slightly less and more volume with the shape and atoms relaxed, at 0 K", "program": "dft", "known_error": "In our tests of r²SCAN on nine mostly stiff crystals without moments, the gap's dE/d ln V was on average 1.0 eV from the measured one and its dE/dP 7 meV per GPa, though a soft crystal's error per GPa can be many times that, and those tests say nothing of a magnet's slopes."}, "notes": ["Its molecules, chains or layers are only weakly bound to one another, so the modulus, and any slope per GPa, is rough.", "The remaining notes are on the crystal's structure and ground state.", "In our tests on five chlorides and bromides, the gap in r²SCAN with a U was up to 1.5 eV too narrow.", "r²SCAN+U+rVV10 can choose the wrong magnetic order, or give one to a crystal that really has none."], "caution": "Some of these results are doubtful; see the notes after them.", "structure": {"cell": {"a": 6.071, "c": 17.353}, "sites": [["Fe", "6c", 0, 0, 0.1665], ["Cl", "18f", 0.0006, 0.3556, 0.4212]], "relaxed_in": "r²SCAN+U+rVV10 (U = 2.5 eV on Fe)", "starting_structure": "a measured one from the Crystallography Open Database"}, "values": {"gap_slope_with_pressure_meV_per_GPa": -40.6, "gap_slope_with_log_volume_eV": 0.74, "least_direct_gap_slope_with_log_volume_eV": 0.67, "log_moment_slope_with_log_volume": 0.04, "hydrostatic_bulk_modulus_GPa": 18.2}, "ground_state": {"method": "r²SCAN+U+rVV10", "program": "dft", "energy_above_hull_meV_per_atom": 0, "band_gap_eV": 2.17, "magnetic_order": "antiferromagnetic"}, "notes_on_the_results": {"notes": ["With 2% less and more volume (steps of 0.02 in ln V), and the shape and atoms relaxed, in the same magnetic order, the pressure changes by +0.40 and −0.33 GPa, which is a bulk modulus of 18.2 GPa. Each 1% of volume changes a by 0.19% and c by 0.62%.", "The r²SCAN+U+rVV10 gap changes by −15 meV when squeezed and by +14 meV when stretched, so dE/d ln V is 0.74 eV and dE/dP is −40.6 meV per GPa.", "The least direct gap changes by −14 meV when squeezed and by +13 meV when stretched, so its dE/d ln V is 0.67 eV and its dE/dP is −37.0 meV per GPa.", "The integral of the spin density's size, which is 1.25 μB per atom, changes by −0.08% when squeezed and by +0.07% when stretched, so d ln m/d ln V is 0.04.", "A slope of under 1 eV in the volume is within the method's error, so even its sign is unsure."]}, "run_times": {"this_property": ["r²SCAN+U+rVV10 relaxation in a fixed cell, 5 runs (16 atoms, 108 k-points, spin-polarised): from 11 s (1 step) to 20 s (3 steps) on 16 vCPUs (AMD EPYC), summing to 73 s.", "r²SCAN+U+rVV10 single point with band energies, 3 runs (16 atoms, 108 k-points, bands at 22 k-points, spin-polarised): 11 to 14 s each on 16 vCPUs (AMD EPYC), summing to 39 s.", "Together these used 30 vCPU-minutes."]}}